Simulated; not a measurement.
{"material": "amorphous Si₈₁B₁₉ oxide", "nominal_atomic_percent": {"B": 6.54, "O": 65.58, "Si": 27.88}, "how_its_cells_were_made": "The learned potential PET-MAD-S 1.6 cooled 6 melts of about 99 atoms (starting temperature 4400 to 4500 K) at 120 K/ps, with its pressure corrected to DFT's, to 45% of their starting temperature, and then to 300 K in a few ps. VASP, in r²SCAN+rVV10 without spin, then relaxed each glass's atoms and volume at 0 K. Springs kept the hot anions from pairing. So fast a quench leaves more disorder than a real glass has, and the composition may really crystallise or unmix.", "cell": "Number 2 of 6. One cell's values scatter about the glass's.", "atoms_in_the_cell": {"B": 6, "O": 63, "Si": 27}, "structure": {"method": "A learned potential's quench, last relaxed in r²SCAN+rVV10 by our DFT code.", "cubic_cell_side_angstrom": 11.252, "positions_angstrom": {"B": [[0.93, 11.17, 0.33], [3.62, 2.57, 10.02], [3.61, 4.65, 5.85], [7.58, 10.33, 8.24], [10.86, 8.42, 3.44], [8.47, 8.38, 4.04]], "O": [[8.8, 2.63, 7.81], [9.8, 8.55, 4.31], [6.28, 9.51, 2.15], [0.45, 1.21, 0.26], [0.6, 4.54, 3.69], [0.76, 5.84, 7.38], [7.85, 9.07, 7.75], [6.63, 7.03, 8.92], [0.01, 6.05, 10.11], [0.12, 8.4, 8.44], [9.2, 4.86, 3.12], [10.79, 3.56, 10.85], [5.27, 8.72, 7.51], [2.14, 10.88, 11.0], [11.18, 3.49, 7.22], [4.06, 10.61, 9.1], [6.88, 6.95, 6.33], [4.78, 5.33, 6.02], [2.86, 4.27, 6.93], [5.46, 11.18, 4.12], [2.7, 10.58, 4.37], [0.19, 0.13, 4.27], [7.31, 4.16, 9.42], [10.16, 2.66, 4.34], [2.91, 1.64, 9.3], [6.87, 5.46, 1.96], [4.71, 3.21, 9.46], [4.89, 8.94, 4.49], [3.09, 6.17, 8.72], [7.09, 10.98, 0.14], [6.92, 5.11, 4.47], [10.12, 5.16, 5.51], [1.46, 10.79, 8.52], [10.69, 7.98, 2.16], [9.11, 1.45, 10.99], [2.39, 3.08, 2.49], [2.66, 8.57, 7.96], [1.42, 2.33, 4.88], [4.16, 10.82, 6.46], [0.97, 9.7, 6.23], [1.6, 4.15, 9.29], [1.71, 4.8, 0.58], [0.17, 10.24, 1.0], [6.74, 1.67, 9.82], [7.6, 9.39, 4.38], [7.05, 4.34, 6.88], [5.6, 5.96, 11.05], [4.42, 8.02, 10.04], [1.81, 7.88, 10.33], [8.01, 7.26, 3.42], [10.87, 1.6, 9.07], [3.15, 4.36, 4.6], [10.39, 8.34, 10.81], [8.43, 10.95, 9.11], [4.22, 4.75, 1.62], [6.17, 3.49, 0.4], [9.35, 5.21, 7.98], [0.84, 8.86, 3.79], [8.82, 9.49, 1.3], [6.81, 8.35, 11.15], [3.28, 2.77, 0.07], [10.67, 1.15, 6.45], [6.39, 10.96, 7.94]], "Si": [[11.22, 1.57, 4.97], [6.38, 5.45, 5.93], [3.05, 7.68, 9.27], [10.66, 5.01, 7.03], [0.71, 4.66, 10.56], [7.87, 0.65, 10.32], [2.92, 3.87, 1.18], [6.22, 3.16, 10.07], [0.25, 7.65, 9.9], [6.14, 9.72, 3.74], [4.93, 10.28, 7.78], [5.87, 7.35, 10.31], [1.9, 3.57, 3.94], [10.36, 2.17, 7.66], [2.08, 5.09, 8.06], [10.34, 9.04, 0.99], [10.6, 1.97, 10.62], [10.32, 4.29, 4.14], [8.13, 4.11, 8.03], [2.64, 0.06, 9.5], [7.25, 9.56, 0.87], [7.79, 5.67, 3.24], [5.71, 4.92, 1.0], [4.21, 10.41, 4.9], [6.69, 7.94, 7.59], [1.25, 9.37, 7.77], [1.18, 10.15, 4.69]]}}, "density": {"method": "The volume that VASP's r²SCAN+rVV10 gave after the learned potential's quench.", "known_error": "It was 4% from the measured density (root mean square) in 45 oxide glasses and dense films.", "g_per_cm3": 2.13}, "thermal_conductivity": {"method": "Calculated by the harmonic theory of Allen and Feldman, in r²SCAN+rVV10 without spin, by our plane-wave PAW DFT code. That relaxed the cell's atoms again at its volume, to 0.003 eV/Å, and found its force constants by perturbation theory, at 500 eV and Γ. They were interpolated to 4×4×4 wavevectors, with the long-ranged forces of the Born charges. A mode's diffusivity sums its couplings to the others by the heat flux, and we gave that sum's delta function a Gaussian's standard deviation of 1.7 meV, which is four spacings of the lower half of the modes. The modes have Bose–Einstein statistics, and the structure is frozen at every temperature. Anharmonicity, the long free paths of sound waves, any electrons' heat and a film's interfaces are left out.", "known_error": "It usually reads low, and it failed its check on films. For about 55 bulk oxide glasses at room temperature, it gave a median 0.8 of the measured value, and 0.65 to 1.1 for eight in ten. About a quarter of those were measured as diffusivities, which we multiplied by our own heat capacities. For 19 oxide and nitride films the median was 0.8 too, but that range was 0.5 to 1.6, and it predicted the changes between one laboratory's films no better than assuming none. In–Zn and In–Ga–Zn oxides read 0.45 to 0.75, and no oxide of Hf or Zr could be checked. Other temperatures are nearly unchecked, and the cold values can be much lower still, as Si₃N₄'s was at 100 K.", "at_300_k_w_per_m_k": 0.79, "along_x_y_and_z_at_300_k_w_per_m_k": [0.862, 0.684, 0.823], "by_temperature_w_per_m_k": {"100 K": 0.381, "150 K": 0.533, "200 K": 0.644, "250 K": 0.726, "300 K": 0.79, "400 K": 0.879, "500 K": 0.937, "600 K": 0.975}}, "dielectric_response": {"method": "Perturbation theory in r²SCAN+rVV10 by our DFT code, on a shifted 2×2×2 mesh, with the ions' part from the harmonic modes at Γ. One soft mode can dominate that part in a cell.", "known_error": "These weren't themselves checked against measurements. In 356 oxide cells both constants were a median 2% above those of a method in VASP, whose static constant erred by about 25% against measured oxides. That one was 1.6 to 1.8 times too high for five of nine films with much La or Zr, and only 0.4 to 0.6 of the four highest measured constants, those of Nb₂O₅, SrTa₂O₆, LaLuO₃ and a bismuth borate.", "electronic_dielectric_constant": 2.11, "static_dielectric_constant": 3.58, "mean_born_charges_e": {"B": 2.24, "O": -1.56, "Si": 3.15}}, "run_times": ["r²SCAN+rVV10 relaxation, perturbation theory with a field and Allen–Feldman sums in our DFT code (96 atoms): 416 s on 16 vCPUs (AMD EPYC)."]}